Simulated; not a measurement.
{"step": "a step that breaks In98–O110, O110–Al210, Al130–F263, Al143–O184 and O167–H264 and forms In98–F263, In103–O110, O110–H264 and Al210–F263, which the search gave in place of Al–O + HF → Al–F + H–O", "site": "one of the stack's own Al–O bonds", "place": "1.3 Å into the amorphous Al₂O₃ from interface 1, the upper cation-terminated (001) face of InP under Al₂O₃", "stack": "Al₂O₃ on In-terminated InP(001)", "model": "The clean cell has 262 atoms and is 11.8 × 11.8 Å in the plane. It repeats 19 Å of InP and 13 Å of amorphous Al₂O₃, with no vacuum. The cell is a periodic stack of 19 Å of InP(001), at its own r²SCAN lattice in the plane, and 13 Å of amorphous Al₂O₃, of about 3.2 g/cm³. The channel's two faces have 34 In–O and 2 In–H bonds. The film has just enough oxygen to close every shell. The learned potentials NEP89 and PET-MAD melted the film and cooled it over about 140 ps, with restraints that kept the faces' chosen bonds, the layers and a small dipole, and kept it from crystallising. It was chosen from several such quenches for a clean gap and a weak field in the channel, in r²SCAN, as Al₂O₃ on cation-terminated In₀.₅Ga₀.₅As(001), whose elements were then changed. r²SCAN made and undid 12 defects in it, to let it settle, and relaxed its atoms and its period. A real interface has many local structures, and this is only one model. The disorder of so small a cell leaves a built-in field of about 0.5 V/nm in the film, in HSE06, which shifts its levels with depth.", "method": "Plane-wave PAW DFT in our DFT code, with waves that fade out about a cutoff of 510 eV and end at 561, the one k-point (¼, ¼, ¼) and 0.01 eV of Gaussian smearing. A model of springs sketched routes for this step, with its possible partners and the sides from which they meet. PET-MAD and another learned potential followed those, and proposed 3 routes. The meta-GGA r²SCAN took a single point at each one's top, and relaxed the ends of each, with all atoms free in a fixed lattice. It ran a climbing-image nudged elastic band of five inner images on 2 of them, and the one with about the lowest top is given, with a preference for the named bonds and for low ends. The screened hybrid HSE06 then relaxed that route's ends and band again. The values in the double range-separated hybrid HISS are single points on HSE06's structures. The values in r²SCAN+rVV10 and the GGA RPBE are single points on r²SCAN's structures. The periodic images of each stage's fitted dipole are removed by this study's own model of layered dielectrics. Every functional's start, top and end were solved with a search for lower electronic states. This is one step at one site of one model, and another mechanism can be lower. The energies have no vibrations, tunnelling or temperature.", "known_errors": "Against 10 measured activation energies of H₂'s reaction with dangling bonds and of the H's loss, with zero-point terms, HSE06 was 0.35 eV off on average (16% of their size). That missed our marks, but beat predicting no change between like cases. The others' mean misses were: HISS 0.36 eV (17%), r²SCAN 0.39 eV (18%). At the Si and Ge of a channel, its barriers counted from H₂ in the gas were on average 0.33 eV too low (21%), and its energies to free an H atom 0.48 eV too high (18%). Some of the measured barriers count from H₂ dissolved in the oxide, which could move that first error by 0.1 eV (6%) either way. Those are all in Si, SiGe, SiC or SiO₂, and no other material's, passivant's or step's energy was checked. In 162 cases drawn at random, a wider search from another seed found a top over 0.1 eV lower in r²SCAN for 11, by up to 1.05 eV (65% of its barrier). In 124 cases, VASP's r²SCAN barrier on the same structures differed by 0.01 eV on average (0.9%).", "notes": ["The path was begun for the named step, so a more direct one between these ends can be much lower.", "In HSE06 and r²SCAN the step between the relaxed ends differs from its name, as O167–H264 also breaks and F263–H264 is parted at both ends.", "In HSE06 the path passes a well of at least 0.66 eV, so it is more than one step, and only one of its tops was climbed.", "In r²SCAN the program warned that an end may lie above its minimum, which would make the barrier from it too low.", "In r²SCAN the path passes a well of at least 0.50 eV, so it is more than one step, and only one of its tops was climbed.", "In r²SCAN the path dips at least 0.07 eV under its start on that side of the top, so the barrier from that dip is higher.", "In r²SCAN another route's end, with the products placed otherwise, lies 0.08 eV under this one's, so the barrier from there is that much higher.", "In HSE06, HISS, r²SCAN, r²SCAN+rVV10 and RPBE the start has spin or a change of bonds elsewhere in the stack. Its energy then depends on this thin cell, so no barrier or reaction energy uses it.", "In HSE06, HISS, r²SCAN, r²SCAN+rVV10 and RPBE the top has spin or a change of bonds elsewhere in the stack. Its energy then depends on this thin cell, so no barrier or reaction energy uses it.", "In HSE06, HISS, r²SCAN, r²SCAN+rVV10 and RPBE the end has spin or a change of bonds elsewhere in the stack. Its energy then depends on this thin cell, so no barrier or reaction energy uses it."], "conventions": "The reaction energy is the end's less the start's. Each is this route's own local minimum, with the reactants or the products side by side, and their lowest form can lie well under it. Atoms keep their numbers in the clean stack, but for added ones and the site's own H, which follow those, and z runs across the layers. Each near atom is given in one periodic image, so a bond may cross the cell's edge. An IAO charge is an atom's charge in our DFT code's intrinsic atomic orbitals.", "bonds_in_HSE06": {"broken": ["In98–O110", "O110–Al210", "Al130–F263", "Al143–O184", "O167–H264"], "formed": ["In98–F263", "In103–O110", "O110–H264", "Al210–F263"]}, "paths": {"HSE06": {"distance_along_it_angstrom": [0.0, 1.38, 2.43, 4.26, 6.66, 8.94, 11.47], "uncorrected_energy_eV": [0.0, 0.32, 0.66, -0.04, 0.37, 0.62, -0.11], "lengths_angstrom": {"In98–O110": [2.06, 2.06, 2.1, 2.19, 2.19, 2.18, 2.63], "In98–F263": [4.64, 4.56, 4.53, 4.83, 3.62, 3.4, 2.29], "In103–O110": [4.0, 3.93, 3.83, 3.52, 3.87, 2.94, 2.28], "O110–Al210": [1.93, 1.91, 1.98, 2.73, 2.13, 3.53, 4.06], "O110–H264": [2.42, 2.44, 1.94, 0.96, 1.05, 1.01, 0.96], "Al130–F263": [1.85, 2.6, 2.5, 1.84, 3.88, 3.76, 3.79], "Al143–O184": [2.12, 2.52, 2.56, 2.59, 2.64, 2.72, 2.57], "O167–H264": [0.98, 1.02, 2.03, 3.03, 2.81, 3.65, 4.19], "Al210–F263": [3.33, 3.5, 3.4, 3.35, 3.42, 2.55, 1.86], "F263–H264": [2.02, 1.42, 0.95, 2.28, 1.28, 1.39, 2.35]}}, "r²SCAN": {"distance_along_it_angstrom": [0.0, 1.59, 3.32, 4.86, 7.01, 8.57, 10.96], "uncorrected_energy_eV": [0.0, 0.43, 0.4, -0.07, 0.45, 0.65, -0.13], "lengths_angstrom": {"In98–O110": [2.06, 2.06, 2.2, 2.2, 2.13, 2.21, 2.6], "In98–F263": [4.64, 4.53, 4.33, 4.88, 3.81, 3.34, 2.27], "In103–O110": [4.0, 3.9, 3.72, 3.28, 3.3, 2.88, 2.29], "O110–Al210": [1.93, 1.92, 2.21, 3.05, 3.08, 3.56, 4.07], "O110–H264": [2.38, 2.45, 1.02, 0.97, 1.02, 1.0, 0.97], "Al130–F263": [1.86, 2.57, 2.79, 1.85, 3.63, 3.7, 3.78], "Al143–O184": [2.1, 2.59, 2.63, 2.65, 2.7, 2.72, 2.59], "O167–H264": [0.98, 1.22, 2.69, 3.29, 3.31, 3.71, 4.17], "Al210–F263": [3.34, 3.39, 3.4, 3.39, 3.33, 2.31, 1.86], "F263–H264": [1.99, 1.13, 1.48, 2.37, 1.37, 1.44, 2.35]}}}, "hydrogen's_vibrations_in_r²SCAN": {"moving_atoms_with_all_others_held": ["H264"], "harmonic_modes_per_cm": {"start": [736, 1053, 3320], "top": [887, 1229, 2928], "end": [766, 801, 3575]}, "note": "The top's unstable mode needs atoms that are held here, so it isn't among these, and the top's zero-point term keeps a mode too many.", "zero_point_energy_to_add_eV": {"barrier": {"H": -0.004, "D": -0.003}, "reverse_barrier": {"H": -0.006, "D": -0.004}, "reaction_energy": {"H": 0.002, "D": 0.001}}}, "electrons_in_HSE06": {"gap of InP, eV": 1.32, "start": {"iao_charges": {"F263": -0.54, "H264": 0.4, "O110": -0.88, "Al210": 1.27}}, "top": {"iao_charges": {"F263": -0.4, "H264": 0.47, "O110": -0.88, "Al210": 1.26}}, "end": {"iao_charges": {"F263": -0.48, "H264": 0.36, "O110": -0.78, "Al210": 1.29}}}, "ends_in_HSE06": {"start": [{"atom": "F263", "bonds_angstrom": {"Al130": 1.847, "Al248": 2.059}, "bond_angles_degrees": [97.0]}, {"atom": "H264", "bonds_angstrom": {"O167": 0.978}}, {"atom": "O110", "bonds_angstrom": {"Al248": 1.754, "Al210": 1.926, "In98": 2.059}, "bond_angles_degrees": [97.3, 114.0, 134.7]}, {"atom": "Al210", "bonds_angstrom": {"O113": 1.853, "O134": 1.876, "O217": 1.907, "O110": 1.926, "O167": 1.975, "O176": 2.046}}], "end": [{"atom": "F263", "bonds_angstrom": {"Al210": 1.859, "Al248": 1.868, "In98": 2.287}, "bond_angles_degrees": [104.8, 110.8, 137.7]}, {"atom": "H264", "bonds_angstrom": {"O110": 0.963}}, {"atom": "O110", "bonds_angstrom": {"H264": 0.963, "Al248": 1.876, "In103": 2.283}, "bond_angles_degrees": [93.7, 93.7, 113.3]}, {"atom": "Al210", "bonds_angstrom": {"O113": 1.837, "O217": 1.846, "F263": 1.859, "O167": 1.889, "O134": 1.932, "O176": 2.028}}]}, "near_atoms_in_HSE06_angstrom": {"start": {"H264": [0.02, -1.06, 0.56], "F263": [0.36, 0.93, 0.67], "O110": [-2.0, -0.04, -0.3], "O167": [-0.22, -1.22, 1.49], "O108": [1.31, -1.88, -0.3], "Al248": [-1.62, 1.47, 0.52], "Al210": [-2.19, -1.13, 1.28], "Al130": [0.33, 0.43, 2.44], "O176": [-1.69, 0.67, 2.12], "Al241": [1.68, -1.98, 1.5], "O115": [-0.71, 3.03, 0.45], "O182": [2.16, -0.33, 2.19], "In101": [-0.35, -3.09, -1.07], "O113": [-2.18, -2.67, 0.25], "P93": [1.04, 1.37, -2.83], "H114": [3.28, 0.7, -0.16], "In103": [-0.09, 3.25, -1.54], "O229": [0.51, 2.19, 3.02], "In98": [-3.25, -0.57, -1.84], "P90": [-1.65, -1.92, -3.1], "Al138": [-0.46, -2.34, 3.37], "Al170": [-0.24, 3.53, 2.09], "O217": [-2.12, -2.19, 2.86], "O134": [-3.85, -0.43, 1.8], "O137": [-3.13, 2.47, 0.25], "In85": [-0.4, -0.08, -4.4], "Al252": [-3.33, 0.75, 3.15], "Al180": [-2.5, -4.33, 0.81], "O107": [-4.89, -1.25, -0.7], "Al145": [-5.29, -0.41, 0.78], "O184": [5.57, 3.8, 1.34], "Al143": [-5.2, 5.37, 0.37]}, "top, those over 0.1 Å from the start": {"H264": [0.0, 0.0, 0.0], "F263": [0.63, 0.69, 0.16], "O110": [-1.92, 0.06, -0.31], "O167": [-0.18, -1.16, 1.66], "Al248": [-1.92, 1.58, 0.55], "Al210": [-2.04, -1.08, 1.3], "Al130": [0.32, 0.37, 2.62], "Al241": [1.56, -1.91, 1.48], "O115": [-0.66, 2.82, 0.43], "O113": [-2.07, -2.61, 0.27], "P93": [1.14, 1.33, -2.88], "H114": [3.41, 0.65, -0.23], "In103": [-0.03, 3.16, -1.55], "Al138": [-0.46, -2.23, 3.34], "O137": [-3.3, 2.62, 0.27], "Al180": [-2.43, -4.26, 0.83], "O184": [5.48, 3.68, 1.26], "Al143": [-5.08, 5.68, 0.27]}, "end, those over 0.1 Å from the start": {"H264": [-1.07, 0.81, -1.89], "F263": [-2.22, -0.27, -0.15], "O110": [-1.67, 1.48, -1.57], "O167": [-0.2, -1.18, 1.69], "Al248": [-1.83, 1.5, 0.3], "Al210": [-2.07, -1.21, 1.45], "Al130": [0.26, 0.33, 2.65], "O176": [-1.69, 0.71, 1.97], "Al241": [1.54, -1.92, 1.5], "O115": [-0.43, 2.6, 0.46], "In101": [-0.33, -3.02, -0.97], "O113": [-2.04, -2.7, 0.37], "P93": [1.2, 1.35, -2.92], "H114": [3.16, 0.69, -0.1], "In103": [-0.09, 3.13, -1.6], "O229": [0.49, 2.09, 3.07], "In98": [-3.47, -0.37, -2.06], "P90": [-1.68, -1.75, -3.01], "Al170": [-0.23, 3.37, 2.05], "O217": [-2.14, -2.23, 2.99], "O137": [-3.23, 2.58, 0.25], "Al180": [-2.41, -4.35, 0.87], "O184": [5.47, 3.64, 1.25], "Al143": [-5.06, 5.64, 0.28]}}, "other_routes_in_r²SCAN": ["Its top lies 0.00 eV over the given one's, and in it F263–H264 doesn't change as named and O110–H264 doesn't change as named."], "run_times": ["r²SCAN relaxation in our DFT code (262 atoms): 101 s on 16 vCPUs (AMD EPYC).", "r²SCAN single point with a search for lower states in our DFT code, 4 runs (262 to 264 atoms): 168 to 577 s each on 16 vCPUs (AMD EPYC, Intel Xeon).", "sketches of the reaction's routes from a model of springs: 4 s on 2 vCPUs (AMD EPYC).", "searches for saddles and their ends with a learned potential, and not DFT (264 atoms): 44 s on one shared H100.", "r²SCAN single point in our DFT code, 3 runs (264 atoms): 75 to 98 s each on 16 vCPUs (AMD EPYC, Intel Xeon).", "r²SCAN relaxation of a reaction's end in our DFT code, 5 runs (264 atoms): 160 to 511 s each on 16 vCPUs (AMD EPYC, AMD EPYC 9755, Intel Xeon, Intel Xeon 6975P-C).", "search of the reaction's routes with the learned potential PET-MAD (264 atoms): 695 s on 16 vCPUs (Intel Xeon).", "r²SCAN elastic band in our DFT code, 2 runs (264 atoms): 573 to 911 s each on 32 vCPUs (AMD EPYC, Intel Xeon).", "HSE06 relaxation in our DFT code (262 atoms): 233 s on 32 vCPUs (AMD EPYC).", "HSE06 single point with a search for lower states in our DFT code (262 atoms): 54 s on one H200.", "HSE06 relaxation of a reaction's end in our DFT code, 2 runs (264 atoms): 253 to 258 s each on 32 vCPUs (AMD EPYC).", "HSE06 elastic band in our DFT code (264 atoms): 150 s on one H100.", "HSE06 single point with a search for lower states in our DFT code, 3 runs (264 atoms): 46 to 47 s each on one H100.", "HISS single point with a search for lower states in our DFT code, 3 runs (264 atoms): 61 to 63 s each on one H100.", "HISS single point with a search for lower states in our DFT code (262 atoms): 61 s on one H200.", "RPBE single point with a search for lower states in our DFT code, 4 runs (262 to 264 atoms): 147 to 273 s each on 16 vCPUs (AMD EPYC, Intel Xeon).", "r²SCAN+rVV10 single point with a search for lower states in our DFT code, 4 runs (262 to 264 atoms): 162 to 317 s each on 16 vCPUs (AMD EPYC, Intel Xeon).", "r²SCAN displacements of hydrogen in our DFT code, 3 runs (264 atoms): 196 to 308 s each on 16 vCPUs (AMD EPYC, Intel Xeon)."]}